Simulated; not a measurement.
{"formula": "MgTiIrGa", "space_group": "F-43m", "property": "Pockels effect", "method": {"name": "r²SCAN perturbation theory for χ⁽²⁾, the Raman tensors, the Born charges and the vibrations at Γ, in a clamped cell at 0 K and at low optical frequency", "program": "The DFT code, with our own scripts for combining those by Veithen, Gonze and Ghosez's formula", "known_error": "In our tests on three crystals whose gaps in r²SCAN are under 1.5 eV, CdSe's r was 0.9 times the measured one, GaAs's 1.4 times, and CuCl's had the wrong sign."}, "notes": ["r is in Voigt's notation, with x, y and z along a, b and c. Symmetry gives the entries that aren't listed, and all change sign in the inverted crystal.", "Each largest value is over all polarisations of the light and directions of the field. The field's sense, which isn't given, is the one that makes r positive, and its parts' signs follow that.", "A field E changes the refractive index n by −n³rE/2.", "A direction in square brackets is a lattice vector's.", "The values leave out spin–orbit coupling.", "The remaining notes are on the crystal's structure and ground state.", "In an intermetallic compound, boride, carbide or silicide of a transition metal, the gap in r²SCAN can be too wide as well as too narrow."], "structure": {"cell": {"a": 6.202}, "sites": [["Mg", "4a", 0, 0, 0], ["Ti", "4c", 0.25, 0.25, 0.25], ["Ir", "4b", 0.5, 0.5, 0.5], ["Ga", "4d", 0.75, 0.75, 0.75]], "relaxed_in": "r²SCAN", "starting_structure": "a calculated one from the Open Quantum Materials Database"}, "values": {"largest_r_pm_per_V": 0.84, "largest_n3r_pm_per_V": 71.4, "largest_n3r_over_the_permittivity_along_the_field_pm_per_V": 2.01, "of_the_largest_r": {"light_polarised": "along [111]", "field": "along [111]", "electrons_part_pm_per_V": 0.28, "ions_part_pm_per_V": 0.56, "clamped_permittivity_along_the_field": 35.5, "vibrations_that_give_most": [{"frequency_cm-1": 214, "part_pm_per_V": 0.46, "kinetic_energy": "54% on Ti, 31% on Ga and 12% on Mg"}, {"frequency_cm-1": 154, "part_pm_per_V": 0.11, "kinetic_energy": "44% on Ga, 39% on Ir and 13% on Mg"}]}, "r_pm_per_V": {"r41": -0.73}, "electrons_parts_pm_per_V": {"r41": -0.24}, "ions_parts_pm_per_V": {"r41": -0.48}, "refractive_index": 4.402}, "ground_state": {"method": "r²SCAN", "program": "dft", "energy_above_hull_meV_per_atom": 18, "magnetic_order": "none"}, "notes_on_the_results": {"notes": ["The electrons' response keeps r²SCAN's own gap, which is about 1.2 eV on its k-mesh, though a mesh can miss the band edges. The cell is clamped, as above its acoustic resonances, so the part that a piezoelectric strain adds is left out.", "The product n³r is largest for about the same light and field as r.", "The ratio of n³r to the clamped permittivity along the field is largest for about the same light and field as r."]}, "run_times": {"this_property": ["r²SCAN DFPT Raman tensors and χ⁽²⁾ with their ground state (4 atoms, 6×6×6 k-mesh, 8×8×8 k-mesh for the density and further k-points of its own for the field's response): 16 s on 16 vCPUs (AMD EPYC).", "r²SCAN DFPT Γ-point phonons, permittivity and Born charges with their ground state (4 atoms, 7×7×7 k-mesh, further k-points of its own for the field's response): 21 s on 4 vCPUs (AMD EPYC).", "Together these used 5.7 vCPU-minutes."]}}